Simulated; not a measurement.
{"formula": "Fr2Hf(BO3)2", "space_group": "R-3m", "property": "refractive index and optical absorption", "method": {"name": "r²SCAN by independent particles, moved to HSE06's gap, without excitons, local fields, phonons or spin–orbit coupling", "program": "dft", "known_error": "In our tests on 54 crystals with direct gaps over 1.2 eV, it missed the refractive index measured below the gap by 3% on average, while Abbe numbers were about a quarter too high, and absorption near the edge was often only half the measured."}, "notes": ["Local fields would lower the index and the absorption most for light polarised perpendicular to its layers. In our tests on four layered semiconductors, that index less the one within the layers was 0.2 to 0.6 too high, so a large birefringence may be half the real one, and a small one many times too small or of the wrong sign.", "The remaining notes are on the crystal's structure and ground state.", "Nearly all the compounds of Fr from which the hull is built are copies of like elements' compounds, so a missing competing phase is likelier than usual.", "The gap in r²SCAN is typically 20 to 30% too narrow, by our tests."], "values": {"refractive_index_at_long_wavelengths": 1.72, "electronic_permittivity": 2.94, "refractive_index_at_589_nm": 1.74, "refractive_index_at_589_nm_by_polarisation": {"across c": 1.76, "along c": 1.7}, "birefringence_at_long_wavelengths": 0.056, "birefringence_at_589_nm": 0.06, "abbe_number": 49, "onset_of_direct_absorption_at_1_per_μm_eV": 5.44, "onset_above_band_gap_eV": 1.16, "onset_of_direct_absorption_at_10_per_μm_eV": 6.67, "direct_absorption_at_589_nm_per_μm": 0, "efficiency_of_an_ideal_solar_cell_0.5_μm_thick_by_direct_absorption_percent": 0.0}, "structure": {"cell": {"a": 5.328, "c": 24.575}, "sites": [["Fr", "6c", 0, 0, 0.2247], ["Hf", "3a", 0, 0, 0], ["B", "6c", 0, 0, 0.3806], ["O", "18h", 0.1492, 0.8508, 0.6178]], "relaxed_in": "r²SCAN", "starting_structure": "a guess, made by putting other elements into another crystal's structure, with its cell estimated from like compounds, by learned potentials and a fit to DFT's volumes"}, "ground_state": {"method": "r²SCAN", "program": "dft", "energy_above_hull_meV_per_atom": 0, "magnetic_order": "none"}, "notes_on_the_results": {"notes": ["Every transition is moved up by 0.96 eV, which makes the least direct gap 4.28 eV, as in HSE06. That is also its band gap.", "The transition across r²SCAN's least direct gap, at Γ, is forbidden or nearly so: its Kane energy 2|p|²/m is under 0.01 eV. The first transition at that point whose mean Kane energy is 1 eV or more lies 1.15 eV higher.", "Direct absorption that is under 1 per μm, but can still matter in a thick piece, begins at the least direct gap of 4.28 eV.", "Some polarisation reaches 1 per μm at 5.42 eV, and at 5.78 eV all of them do, a spread of 0.36 eV. By axis, it is first reached at 5.42 eV across c and 5.78 eV along c.", "Up to 11 eV, the mean ε₂, smoothed by 0.1 eV, has peaks of 4.1 at 7.9 eV, 2.5 at 9.4 eV and 2.5 at 10.2 eV.", "The onsets share the error of HSE06's gap. In our tests on crystals other than halides to which it gave 4 to 6 eV, HSE06 missed 14 measured band gaps by 0.4 eV on average, nearly always too narrow, and 28 edges of absorption by as much, either way."]}, "run_times": {"this_property": ["HSE06 single point with band energies (11 atoms, 36 k-points, bands at 1 k-point): 11 s on 16 vCPUs (Intel Xeon).", "r²SCAN single point with independent-particle optics, 2 runs (11 atoms, 108 k-points): 29 s (1 k-point for the optics, 25 empty bands) and 11 min (46 empty bands, k·p interpolation between the k-points) on 4 vCPUs (Intel Xeon).", "Together these used 50 vCPU-minutes."]}}